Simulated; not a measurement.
{"formula": "Ba3Si2B6O16", "space_group": "P-1", "property": "band gap under pressure", "method": {"name": "r²SCAN, from cells of slightly less and more volume with the shape and atoms relaxed, at 0 K", "program": "dft", "known_error": "In our tests of r²SCAN on nine mostly stiff crystals without moments, the gap's dE/d ln V was on average 1.0 eV from the measured one and its dE/dP 7 meV per GPa, though a soft crystal's error per GPa can be many times that."}, "notes": ["The remaining notes are on the crystal's structure and ground state.", "The gap in r²SCAN is typically 20 to 30% too narrow, by our tests."], "caution": "Some of these results are doubtful; see the notes after them.", "structure": {"cell": {"a": 5.032, "b": 7.572, "c": 8.547, "alpha": 77.17, "beta": 77.73, "gamma": 87.36}, "sites": [["Ba", "1a", 0, 0, 0], ["Ba", "2i", 0.1211, 0.5798, 0.7341], ["Si", "2i", 0.2589, 0.1738, 0.5595], ["B", "2i", 0.3167, 0.7597, 0.296], ["B", "2i", 0.469, 0.3047, 0.9755], ["B", "2i", 0.4787, 0.0916, 0.253], ["O", "2i", 0.0287, 0.7267, 0.3888], ["O", "2i", 0.2003, 0.3242, 0.9943], ["O", "2i", 0.2786, 0.972, 0.6724], ["O", "2i", 0.2847, 0.1783, 0.3665], ["O", "2i", 0.3551, 0.6391, 0.1784], ["O", "2i", 0.3655, 0.9451, 0.2048], ["O", "2i", 0.4041, 0.7715, 0.8954], ["O", "2i", 0.4987, 0.7057, 0.4147]], "relaxed_in": "r²SCAN", "starting_structure": "a measured one from the Crystallography Open Database"}, "values": {"gap_slope_with_pressure_meV_per_GPa": null, "gap_slope_with_log_volume_eV": null, "least_direct_gap_slope_with_log_volume_eV": null, "hydrostatic_bulk_modulus_GPa": 84.5}, "ground_state": {"method": "r²SCAN", "program": "dft", "energy_above_hull_meV_per_atom": 0, "band_gap_eV": 6.25, "magnetic_order": "none"}, "notes_on_the_results": {"notes": ["With 2% less and more volume (steps of 0.02 in ln V), and the shape and atoms relaxed, the pressure changes by +1.78 and −1.60 GPa, which is a bulk modulus of 84.5 GPa. Each 1% of volume changes a by 0.22%, b by 0.49% and c by 0.27%, and the angles too.", "The r²SCAN gap changes by +96 meV when squeezed and by −109 meV when stretched. Those make no single slope. The squeezed side alone gives a dE/d ln V of −4.78 eV and the stretched side −5.44, and neither counts as a result.", "The least direct gap changes by +84 meV when squeezed and by −98 meV when stretched. Those make no single slope. The squeezed side alone gives a dE/d ln V of −4.22 eV and the stretched side −4.92, and neither counts as a result."]}, "run_times": {"this_property": ["r²SCAN relaxation in a fixed cell, 9 runs (27 atoms, 140 k-points): from 19 s (2 steps) to 49 s (6 steps) on 16 vCPUs (AMD EPYC), summing to 5.6 min.", "r²SCAN single point with band energies, 3 runs (27 atoms, 36 k-points, bands at 67 k-points): 11 to 14 s each on 16 vCPUs (AMD EPYC), summing to 36 s.", "Together these used 99 vCPU-minutes."]}}